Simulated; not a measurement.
{"material": "amorphous Si₀.₈Ta₀.₂O₁.₅₃N₀.₃₈ on GaSb", "family": "amorphous insulators on silicon, germanium and other cubic channels", "design": {"channel": "GaSb", "host": "Si", "guest": "Ta", "share": 0.2, "nitrogen": 0.2}, "what": "one periodic stack of amorphous Si₀.₈Ta₀.₂O₁.₅₃N₀.₃₈ and GaSb(001), with two interfaces", "formula": "Ga48Ta12N26O99Sb40Si48", "method": "A stack is periodic, with two abrupt interfaces on GaSb(001), and has no native oxide, interlayer, hydrogen or fixed charge. Both of the channel's faces end in Ga. The insulator has just enough extra anions to take the electrons of the faces' cut bonds. The insulator was melted and quenched between the faces by the learned potential PET-MAD, with every mass set to 25 u, under restraints that keep the channel whole, its back bonds free of anions, the anions apart and the film unpolarised. Then r²SCAN relaxed it for up to about eight steps at one k-point, with the channel's inner planes held, and lined up the two sides by the potentials at their atoms. The insulator's edges are medians over 6 cells of the glass alone, which PET-MAD quenched and r²SCAN relaxed. They are from PBE0 with 1/ε∞ of exact exchange, in one snapshot of PET-MAD's zero-point and 300 K vibrations. The channel's edges are HSE06's at r²SCAN's lattice, with the valence edge raised as spin–orbit coupling raises r²SCAN's. The code is our DFT code, but for the channel's lattice and spin–orbit shift and the glass's ε∞, which are VASP's.", "check_against_measurements": {"summary": "This method failed its check, against internal photoemission from one group on 12 channels and photoemission from seven groups on silicon. Between channels, a change in the insulator's conduction edge over the channel's valence edge was 0.68 eV off (root mean square), where 0.5 was allowed and predicting no change gives 0.70. A change of insulator was 0.69 eV off for electrons, against 0.64, and 0.87 for holes, against 0.92. Without silica, both were about twice as far off as predicting no change. Against internal photoemission, the conduction edges of insulators other than silica lay 0.5 eV too low on silicon, on average, and 0.5 eV too high on germanium. Barriers for holes were 0.7 eV too high on average, and Al₂O₃'s and HfO₂'s on silicon 0.9 to 2.3 eV too high. Nine of the alloy channels weren't compared, SiGe among them. The channel's gap, which the barrier for electrons subtracts, is unchecked, as are the density, the permittivity and the bonds.", "properties": {}}, "caveats": ["The potential feels no long-range field, and it sets where the ions near the interface end up, and so the interface's dipole. Melting eight pairs again in r²SCAN moved their mean barriers by up to 0.7 eV, and the standard errors leave that out.", "A stack has a gap if r²SCAN gives it over 0.3 eV at its one k-point. The others are averaged in, and the mean is unsound if they are the majority.", "By our own rule, a cell is partly crystallised if its cations' strongest Bragg peak is over half a perfect crystal's. Glassy ones have 0.15 to 0.4 of it, and some lie between.", "The hybrid's gaps of these glasses can miss those of real films by about 2 eV either way. Silica's is 9.9 eV against a measured 8.9 (Afanas'ev and Stesmans, 2000)."], "this_stack": {"electron_barrier_ev": 2.665, "hole_barrier_ev": 3.182, "r2scan_gap_at_one_k_point_ev": 1.081}, "mean_of_all_stacks": {"electron_barrier_ev": 2.53, "hole_barrier_ev": 3.318, "percent_with_a_gap": 70.0}, "partly_crystallised": false, "strongest_bragg_peak_of_the_cations": 0.182, "mean_atom_of_the_channel_faces": {"bonds_to_insulator_anions": 1.688, "bonds_to_insulator_cations": 0.125, "bonds_along_the_face": 0.0, "share_with_under_four_bonds": 0.312}, "largest_force_left_ev_angstrom": 0.152, "quench_ps": 13.8, "structure_from_learned_potential": {"lattice_angstrom": [[12.272, 0.0, 0.0], [0.0, 12.272, 0.0], [0.0, 0.0, 34.412]], "sites_fractional": [["Ga", 0.9691, 0.9952, 0.4622], ["Ga", 0.2701, 0.3022, 0.4413], ["Ga", 0.9401, 0.4681, 0.4437], ["Ga", 0.2637, 0.7781, 0.4136], ["Ga", 0.4839, 0.0053, 0.4388], ["Ga", 0.7535, 0.2569, 0.4422], ["Ga", 0.4782, 0.4885, 0.4586], ["Ga", 0.7851, 0.7897, 0.4593], ["Sb", 0.1132, 0.3906, 0.4007], ["Sb", 0.3712, 0.1467, 0.3992], ["Sb", 0.0985, 0.896, 0.4006], ["Sb", 0.3848, 0.6113, 0.3996], ["Sb", 0.6101, 0.3801, 0.4055], ["Sb", 0.8749, 0.116, 0.404], ["Sb", 0.638, 0.8806, 0.4062], ["Sb", 0.8609, 0.6356, 0.4055], ["Ga", 0.0016, 0.2467, 0.3586], ["Ga", 0.2465, 0.0038, 0.3573], ["Ga", 0.9946, 0.7478, 0.3579], ["Ga", 0.2481, 0.4991, 0.3555], ["Ga", 0.504, 0.2555, 0.3556], ["Ga", 0.7519, 0.9993, 0.3572], ["Ga", 0.5096, 0.7524, 0.3586], ["Ga", 0.7439, 0.5033, 0.3595], ["Sb", 0.125, 0.125, 0.312], ["Sb", 0.375, 0.375, 0.312], ["Sb", 0.125, 0.625, 0.312], ["Sb", 0.375, 0.875, 0.312], ["Sb", 0.625, 0.125, 0.312], ["Sb", 0.875, 0.375, 0.312], ["Sb", 0.625, 0.625, 0.312], ["Sb", 0.875, 0.875, 0.312], ["Ga", 0.0, 0.0, 0.2675], ["Ga", 0.25, 0.25, 0.2675], ["Ga", 0.0, 0.5, 0.2675], ["Ga", 0.25, 0.75, 0.2675], ["Ga", 0.5, 0.0, 0.2675], ["Ga", 0.75, 0.25, 0.2675], ["Ga", 0.5, 0.5, 0.2675], ["Ga", 0.75, 0.75, 0.2675], ["Sb", 0.125, 0.375, 0.2229], ["Sb", 0.375, 0.125, 0.2229], ["Sb", 0.125, 0.875, 0.2229], ["Sb", 0.375, 0.625, 0.2229], ["Sb", 0.625, 0.375, 0.2229], ["Sb", 0.875, 0.125, 0.2229], ["Sb", 0.625, 0.875, 0.2229], ["Sb", 0.875, 0.625, 0.2229], ["Ga", 0.0, 0.25, 0.1783], ["Ga", 0.25, 0.0, 0.1783], ["Ga", 0.0, 0.75, 0.1783], ["Ga", 0.25, 0.5, 0.1783], ["Ga", 0.5, 0.25, 0.1783], ["Ga", 0.75, 0.0, 0.1783], ["Ga", 0.5, 0.75, 0.1783], ["Ga", 0.75, 0.5, 0.1783], ["Sb", 0.125, 0.125, 0.1337], ["Sb", 0.375, 0.375, 0.1337], ["Sb", 0.125, 0.625, 0.1337], ["Sb", 0.375, 0.875, 0.1337], ["Sb", 0.625, 0.125, 0.1337], ["Sb", 0.875, 0.375, 0.1337], ["Sb", 0.625, 0.625, 0.1337], ["Sb", 0.875, 0.875, 0.1337], ["Ga", 0.007, 0.9945, 0.0904], ["Ga", 0.2462, 0.2563, 0.089], ["Ga", 0.0091, 0.4923, 0.0891], ["Ga", 0.2472, 0.7509, 0.09], ["Ga", 0.4989, 0.0008, 0.0883], ["Ga", 0.7501, 0.2515, 0.0892], ["Ga", 0.5183, 0.4913, 0.0879], ["Ga", 0.7399, 0.7567, 0.0889], ["Sb", 0.1466, 0.3945, 0.0402], ["Sb", 0.3747, 0.1329, 0.0469], ["Sb", 0.1374, 0.8806, 0.0431], ["Sb", 0.3994, 0.6413, 0.0507], ["Sb", 0.6432, 0.3709, 0.0373], ["Sb", 0.8801, 0.1232, 0.0494], ["Sb", 0.6293, 0.8895, 0.0412], ["Sb", 0.8804, 0.6293, 0.0501], ["Ga", 0.0464, 0.2178, 0.0176], ["Ga", 0.2354, 0.0368, 0.9991], ["Ga", 0.9659, 0.7921, 0.0126], ["Ga", 0.3474, 0.4943, 0.0023], ["Ga", 0.4864, 0.2552, 0.9978], ["Ga", 0.7919, 0.9899, 0.999], ["Ga", 0.4963, 0.77, 0.9977], ["Ga", 0.8069, 0.4878, 0.9996], ["Si", 0.598, 0.4789, 0.5448], ["O", 0.4464, 0.4286, 0.8941], ["O", 0.2543, 0.7036, 0.9106], ["Ta", 0.1019, 0.8244, 0.8274], ["O", 0.3817, 0.3413, 0.6067], ["O", 0.8733, 0.5351, 0.8851], ["Si", 0.491, 0.8179, 0.7435], ["Si", 0.2388, 0.6431, 0.6139], ["Ta", 0.9383, 0.811, 0.6932], ["Ta", 0.7671, 0.4689, 0.7677], ["N", 0.7667, 0.1451, 0.6586], ["O", 0.3125, 0.4436, 0.7375], ["O", 0.6627, 0.0345, 0.5505], ["O", 0.3589, 0.8807, 0.4354], ["Ta", 0.6307, 0.1088, 0.6456], ["N", 0.9126, 0.8617, 0.4835], ["N", 0.3736, 0.0968, 0.6131], ["O", 0.2519, 0.381, 0.9221], ["Ta", 0.6556, 0.1922, 0.5363], ["O", 0.9068, 0.306, 0.6136], ["N", 0.6091, 0.8413, 0.873], ["O", 0.0109, 0.675, 0.6807], ["Ta", 0.3272, 0.4576, 0.8296], ["Si", 0.9173, 0.2333, 0.5744], ["Si", 0.042, 0.5029, 0.6067], ["N", 0.6861, 0.7278, 0.5018], ["O", 0.1326, 0.4063, 0.6116], ["O", 0.9241, 0.1426, 0.7114], ["O", 0.103, 0.4459, 0.7575], ["N", 0.4571, 0.8659, 0.7917], ["O", 0.9912, 0.4968, 0.5643], ["O", 0.9708, 0.5064, 0.493], ["O", 0.3281, 0.4632, 0.5507], ["Si", 0.9854, 0.1212, 0.7528], ["O", 0.7913, 0.7495, 0.6909], ["Si", 0.5221, 0.1078, 0.8708], ["O", 0.9079, 0.1963, 0.8516], ["Si", 0.6542, 0.2355, 0.7733], ["O", 0.8929, 0.6841, 0.9416], ["Si", 0.144, 0.1319, 0.5994], ["Ta", 0.7775, 0.8614, 0.8524], ["Si", 0.1452, 0.8992, 0.7439], ["O", 0.7308, 0.5845, 0.7339], ["Si", 0.0243, 0.3562, 0.7769], ["O", 0.5328, 0.0165, 0.8372], ["Si", 0.9409, 0.9456, 0.7802], ["Si", 0.685, 0.6922, 0.71], ["O", 0.2035, 0.1761, 0.5594], ["O", 0.1228, 0.7934, 0.7758], ["Si", 0.2618, 0.4651, 0.5104], ["O", 0.5878, 0.2103, 0.6056], ["O", 0.6336, 0.355, 0.537], ["O", 0.4647, 0.9595, 0.4902], ["O", 0.0409, 0.3487, 0.8237], ["O", 0.4877, 0.2152, 0.8463], ["O", 0.2454, 0.5967, 0.5026], ["O", 0.4196, 0.7244, 0.7165], ["O", 0.7926, 0.7047, 0.8511], ["O", 0.3528, 0.3221, 0.8042], ["O", 0.314, 0.9439, 0.6658], ["N", 0.1491, 0.3873, 0.5123], ["O", 0.0469, 0.33, 0.6745], ["N", 0.3558, 0.5582, 0.9519], ["Si", 0.3662, 0.403, 0.6975], ["O", 0.5831, 0.9516, 0.9429], ["Si", 0.3806, 0.6714, 0.925], ["Si", 0.1667, 0.6202, 0.8905], ["O", 0.4426, 0.2987, 0.7012], ["O", 0.1093, 0.1114, 0.9918], ["O", 0.1004, 0.7415, 0.5146], ["O", 0.7216, 0.2099, 0.7327], ["O", 0.4476, 0.5008, 0.6859], ["O", 0.4929, 0.1835, 0.5372], ["O", 0.643, 0.9694, 0.6226], ["N", 0.1049, 0.8353, 0.7038], ["Ta", 0.4384, 0.2078, 0.5878], ["N", 0.6495, 0.5388, 0.8796], ["Si", 0.4024, 0.7748, 0.5819], ["O", 0.494, 0.7426, 0.5483], ["Si", 0.2331, 0.1202, 0.8438], ["N", 0.5143, 0.1969, 0.767], ["O", 0.1111, 0.614, 0.6083], ["O", 0.2395, 0.9021, 0.8241], ["O", 0.2961, 0.8107, 0.5051], ["O", 0.1078, 0.1431, 0.8312], ["Si", 0.7652, 0.5779, 0.861], ["Si", 0.5641, 0.8909, 0.8278], ["Si", 0.8182, 0.7946, 0.943], ["N", 0.4096, 0.3702, 0.9772], ["O", 0.4766, 0.9252, 0.716], ["O", 0.3424, 0.4155, 0.4742], ["Si", 0.019, 0.4255, 0.5254], ["O", 0.687, 0.7666, 0.944], ["O", 0.2215, 0.2047, 0.4767], ["O", 0.702, 0.5574, 0.5592], ["Si", 0.3557, 0.9772, 0.7087], ["N", 0.714, 0.2033, 0.8132], ["O", 0.8341, 0.8664, 0.9045], ["Si", 0.2259, 0.7125, 0.5253], ["Si", 0.5201, 0.5332, 0.874], ["O", 0.2326, 0.7096, 0.6564], ["O", 0.6264, 0.1234, 0.8983], ["N", 0.5391, 0.5487, 0.5055], ["O", 0.4232, 0.0721, 0.9001], ["N", 0.0602, 0.0008, 0.7579], ["Si", 0.7135, 0.9535, 0.5828], ["O", 0.1871, 0.6188, 0.7225], ["O", 0.0147, 0.8853, 0.5566], ["O", 0.7493, 0.0777, 0.96], ["Ta", 0.7547, 0.6984, 0.5492], ["Si", 0.8123, 0.2063, 0.6989], ["Si", 0.9311, 0.3651, 0.6546], ["Ta", 0.9933, 0.9703, 0.6008], ["O", 0.2918, 0.9776, 0.9546], ["O", 0.0667, 0.575, 0.9175], ["N", 0.8637, 0.8622, 0.9833], ["O", 0.1802, 0.2081, 0.6351], ["O", 0.1083, 0.6976, 0.8569], ["N", 0.2801, 0.9297, 0.7474], ["O", 0.2668, 0.2397, 0.8639], ["O", 0.2595, 0.3767, 0.6723], ["Si", 0.3725, 0.4293, 0.9342], ["O", 0.0478, 0.2357, 0.7605], ["O", 0.547, 0.1521, 0.9685], ["O", 0.9025, 0.7107, 0.5402], ["O", 0.8994, 0.4778, 0.9588], ["Si", 0.9847, 0.8027, 0.5209], ["N", 0.9816, 0.2928, 0.5358], ["Si", 0.1582, 0.3301, 0.6491], ["Ta", 0.446, 0.6478, 0.6685], ["O", 0.366, 0.8996, 0.5889], ["O", 0.0388, 0.0889, 0.4958], ["Si", 0.3024, 0.98, 0.6197], ["O", 0.2566, 0.5485, 0.794], ["N", 0.0048, 0.1273, 0.5894], ["Si", 0.4675, 0.1823, 0.7205], ["N", 0.3316, 0.0907, 0.8089], ["N", 0.2766, 0.7117, 0.5723], ["O", 0.0795, 0.2671, 0.8946], ["Si", 0.1394, 0.7067, 0.691], ["Si", 0.3987, 0.8506, 0.4797], ["O", 0.5183, 0.4898, 0.5826], ["O", 0.2569, 0.1766, 0.9354], ["O", 0.3591, 0.108, 0.7163], ["O", 0.8566, 0.3528, 0.4541], ["O", 0.9497, 0.4916, 0.6406], ["O", 0.4659, 0.5126, 0.8288], ["Si", 0.3901, 0.4679, 0.5921], ["O", 0.7796, 0.524, 0.8159], ["O", 0.6891, 0.1849, 0.4847], ["O", 0.2327, 0.5214, 0.8681], ["Si", 0.5478, 0.6884, 0.5078], ["N", 0.4683, 0.7681, 0.9446], ["O", 0.4535, 0.7426, 0.6243], ["O", 0.2252, 0.0365, 0.8809], ["Si", 0.3351, 0.9491, 0.794], ["O", 0.8411, 0.9785, 0.5892], ["O", 0.4782, 0.7439, 0.4734], ["N", 0.9542, 0.8738, 0.823], ["O", 0.6807, 0.8724, 0.8064], ["N", 0.8894, 0.0739, 0.7851], ["Si", 0.4232, 0.2037, 0.8053], ["O", 0.7943, 0.2024, 0.5616], ["O", 0.9018, 0.3972, 0.7645], ["O", 0.9, 0.8668, 0.7434], ["Si", 0.0301, 0.2379, 0.8511], ["Si", 0.209, 0.2674, 0.9059], ["O", 0.9493, 0.9023, 0.6498], ["O", 0.6508, 0.3753, 0.7677], ["Si", 0.8177, 0.1265, 0.8249], ["Ta", 0.1163, 0.2118, 0.5152], ["O", 0.8398, 0.3361, 0.6869], ["O", 0.792, 0.0161, 0.85], ["N", 0.1628, 0.9969, 0.61], ["Si", 0.9337, 0.5659, 0.9251], ["O", 0.5533, 0.1228, 0.6918], ["N", 0.3427, 0.5586, 0.6247], ["Si", 0.6273, 0.0781, 0.943], ["O", 0.6139, 0.7674, 0.7399], ["O", 0.7099, 0.82, 0.5775], ["Si", 0.3035, 0.0597, 0.9187], ["Si", 0.5832, 0.8315, 0.9219], ["O", 0.5986, 0.6549, 0.6757], ["Si", 0.2112, 0.517, 0.7507], ["O", 0.4458, 0.6392, 0.8855]]}, "structure_after_r2scan": {"lattice_angstrom": [[12.272, 0.0, 0.0], [0.0, 12.272, 0.0], [0.0, 0.0, 34.412]], "sites_fractional": [["Ga", 0.9663, 0.9886, 0.4595], ["Ga", 0.2643, 0.2942, 0.44], ["Ga", 0.9394, 0.4621, 0.4411], ["Ga", 0.2599, 0.7718, 0.4148], ["Ga", 0.4809, 0.0002, 0.4388], ["Ga", 0.7535, 0.2516, 0.4404], ["Ga", 0.4727, 0.4825, 0.4567], ["Ga", 0.7795, 0.7837, 0.4579], ["Sb", 0.1118, 0.3867, 0.3996], ["Sb", 0.3714, 0.143, 0.3992], ["Sb", 0.0989, 0.8918, 0.4004], ["Sb", 0.3823, 0.6088, 0.3992], ["Sb", 0.6088, 0.3764, 0.4059], ["Sb", 0.8714, 0.11, 0.4027], ["Sb", 0.6356, 0.8798, 0.406], ["Sb", 0.8587, 0.6322, 0.4052], ["Ga", 0.9985, 0.2431, 0.3585], ["Ga", 0.2462, 0.0024, 0.3572], ["Ga", 0.9919, 0.7452, 0.3576], ["Ga", 0.2461, 0.4967, 0.3549], ["Ga", 0.5032, 0.2539, 0.3553], ["Ga", 0.7491, 0.9962, 0.3559], ["Ga", 0.5078, 0.751, 0.3588], ["Ga", 0.7414, 0.5012, 0.3593], ["Sb", 0.125, 0.125, 0.312], ["Sb", 0.375, 0.375, 0.312], ["Sb", 0.125, 0.625, 0.312], ["Sb", 0.375, 0.875, 0.312], ["Sb", 0.625, 0.125, 0.312], ["Sb", 0.875, 0.375, 0.312], ["Sb", 0.625, 0.625, 0.312], ["Sb", 0.875, 0.875, 0.312], ["Ga", 0.0, 0.0, 0.2675], ["Ga", 0.25, 0.25, 0.2675], ["Ga", 0.0, 0.5, 0.2675], ["Ga", 0.25, 0.75, 0.2675], ["Ga", 0.5, 0.0, 0.2675], ["Ga", 0.75, 0.25, 0.2675], ["Ga", 0.5, 0.5, 0.2675], ["Ga", 0.75, 0.75, 0.2675], ["Sb", 0.125, 0.375, 0.2229], ["Sb", 0.375, 0.125, 0.2229], ["Sb", 0.125, 0.875, 0.2229], ["Sb", 0.375, 0.625, 0.2229], ["Sb", 0.625, 0.375, 0.2229], ["Sb", 0.875, 0.125, 0.2229], ["Sb", 0.625, 0.875, 0.2229], ["Sb", 0.875, 0.625, 0.2229], ["Ga", 0.0, 0.25, 0.1783], ["Ga", 0.25, 0.0, 0.1783], ["Ga", 0.0, 0.75, 0.1783], ["Ga", 0.25, 0.5, 0.1783], ["Ga", 0.5, 0.25, 0.1783], ["Ga", 0.75, 0.0, 0.1783], ["Ga", 0.5, 0.75, 0.1783], ["Ga", 0.75, 0.5, 0.1783], ["Sb", 0.125, 0.125, 0.1337], ["Sb", 0.375, 0.375, 0.1337], ["Sb", 0.125, 0.625, 0.1337], ["Sb", 0.375, 0.875, 0.1337], ["Sb", 0.625, 0.125, 0.1337], ["Sb", 0.875, 0.375, 0.1337], ["Sb", 0.625, 0.625, 0.1337], ["Sb", 0.875, 0.875, 0.1337], ["Ga", 0.0053, 0.9954, 0.0902], ["Ga", 0.2472, 0.2547, 0.0886], ["Ga", 0.0086, 0.4936, 0.0886], ["Ga", 0.2488, 0.7487, 0.0896], ["Ga", 0.4974, 0.0017, 0.088], ["Ga", 0.7496, 0.2509, 0.0889], ["Ga", 0.5175, 0.4922, 0.0876], ["Ga", 0.7386, 0.7563, 0.0882], ["Sb", 0.147, 0.3933, 0.0391], ["Sb", 0.3728, 0.1315, 0.0454], ["Sb", 0.1339, 0.8772, 0.0433], ["Sb", 0.3947, 0.6348, 0.0481], ["Sb", 0.6382, 0.3673, 0.0365], ["Sb", 0.8774, 0.1214, 0.0483], ["Sb", 0.6256, 0.8887, 0.04], ["Sb", 0.8778, 0.6277, 0.0488], ["Ga", 0.0446, 0.2177, 0.0172], ["Ga", 0.2301, 0.0312, 0.9995], ["Ga", 0.9623, 0.7911, 0.0113], ["Ga", 0.3394, 0.4881, 0.9993], ["Ga", 0.4831, 0.2536, 0.9952], ["Ga", 0.7885, 0.9885, 0.9978], ["Ga", 0.49, 0.7686, 0.9968], ["Ga", 0.8019, 0.4844, 0.9997], ["Si", 0.594, 0.4706, 0.5423], ["O", 0.4292, 0.4322, 0.8879], ["O", 0.2425, 0.703, 0.9096], ["Ta", 0.0973, 0.8183, 0.825], ["O", 0.3735, 0.3294, 0.6038], ["O", 0.8634, 0.529, 0.8855], ["Si", 0.4853, 0.8149, 0.7419], ["Si", 0.2352, 0.632, 0.6124], ["Ta", 0.9332, 0.7979, 0.6913], ["Ta", 0.7551, 0.4615, 0.7685], ["N", 0.756, 0.1428, 0.6562], ["O", 0.2895, 0.4216, 0.7372], ["O", 0.6585, 0.0265, 0.5484], ["O", 0.357, 0.8763, 0.4342], ["Ta", 0.6205, 0.1045, 0.6432], ["N", 0.9083, 0.8554, 0.481], ["N", 0.3696, 0.0882, 0.611], ["O", 0.2437, 0.374, 0.9194], ["Ta", 0.6515, 0.185, 0.5338], ["O", 0.9034, 0.2943, 0.6128], ["N", 0.6015, 0.8314, 0.8721], ["O", 0.0084, 0.6627, 0.6806], ["Ta", 0.3286, 0.4556, 0.8306], ["Si", 0.9127, 0.2241, 0.573], ["Si", 0.0371, 0.495, 0.6045], ["N", 0.6819, 0.7202, 0.5003], ["O", 0.1255, 0.3966, 0.609], ["O", 0.9149, 0.1395, 0.7091], ["O", 0.0868, 0.4476, 0.7593], ["N", 0.4499, 0.8615, 0.7901], ["O", 0.9899, 0.4929, 0.5617], ["O", 0.9585, 0.4975, 0.4914], ["O", 0.3251, 0.4513, 0.5473], ["Si", 0.9779, 0.1171, 0.7501], ["O", 0.7854, 0.7362, 0.6895], ["Si", 0.5135, 0.1011, 0.8707], ["O", 0.8985, 0.1872, 0.85], ["Si", 0.6455, 0.227, 0.7718], ["O", 0.886, 0.681, 0.9407], ["Si", 0.1383, 0.1224, 0.5973], ["Ta", 0.768, 0.8534, 0.8513], ["Si", 0.1392, 0.8936, 0.7411], ["O", 0.7202, 0.5773, 0.7343], ["Si", 0.0132, 0.3507, 0.7768], ["O", 0.5205, 0.0068, 0.8381], ["Si", 0.9362, 0.9404, 0.7773], ["Si", 0.677, 0.6835, 0.7092], ["O", 0.2, 0.1691, 0.5581], ["O", 0.1169, 0.7883, 0.7733], ["Si", 0.2556, 0.457, 0.5077], ["O", 0.579, 0.2033, 0.6019], ["O", 0.6333, 0.3479, 0.5336], ["O", 0.4608, 0.9527, 0.4899], ["O", 0.032, 0.3388, 0.8233], ["O", 0.4811, 0.2075, 0.8455], ["O", 0.2389, 0.5886, 0.501], ["O", 0.4127, 0.7241, 0.7151], ["O", 0.7918, 0.698, 0.8487], ["O", 0.351, 0.3205, 0.8051], ["O", 0.3109, 0.9354, 0.6635], ["N", 0.1419, 0.3808, 0.509], ["O", 0.0406, 0.3271, 0.6731], ["N", 0.3468, 0.5542, 0.9489], ["Si", 0.3517, 0.3953, 0.6975], ["O", 0.5796, 0.945, 0.9418], ["Si", 0.3691, 0.67, 0.9234], ["Si", 0.1577, 0.6168, 0.8889], ["O", 0.4354, 0.2966, 0.7004], ["O", 0.1038, 0.1055, 0.9935], ["O", 0.0962, 0.7362, 0.5118], ["O", 0.7135, 0.2061, 0.731], ["O", 0.4247, 0.5016, 0.6888], ["O", 0.4892, 0.1757, 0.5332], ["O", 0.6371, 0.9639, 0.6212], ["N", 0.1015, 0.8259, 0.7013], ["Ta", 0.4303, 0.198, 0.5836], ["N", 0.6393, 0.5465, 0.8805], ["Si", 0.3968, 0.7653, 0.5799], ["O", 0.4888, 0.7333, 0.5465], ["Si", 0.2251, 0.1111, 0.8427], ["N", 0.505, 0.1897, 0.7654], ["O", 0.1063, 0.6059, 0.6082], ["O", 0.2332, 0.8984, 0.8215], ["O", 0.293, 0.8005, 0.5026], ["O", 0.099, 0.1319, 0.8303], ["Si", 0.7578, 0.5745, 0.8611], ["Si", 0.554, 0.8829, 0.8274], ["Si", 0.8093, 0.7898, 0.943], ["N", 0.4073, 0.3673, 0.9729], ["O", 0.472, 0.9237, 0.7149], ["O", 0.337, 0.4092, 0.4716], ["Si", 0.0125, 0.4184, 0.5232], ["O", 0.6786, 0.7595, 0.9446], ["O", 0.22, 0.1985, 0.4766], ["O", 0.6951, 0.5516, 0.5575], ["Si", 0.3501, 0.9722, 0.7064], ["N", 0.7035, 0.1906, 0.8115], ["O", 0.8198, 0.8602, 0.9037], ["Si", 0.2206, 0.7048, 0.5234], ["Si", 0.5116, 0.54, 0.8711], ["O", 0.2328, 0.6942, 0.6563], ["O", 0.6188, 0.1176, 0.8976], ["N", 0.5354, 0.5412, 0.5034], ["O", 0.4155, 0.068, 0.9005], ["N", 0.0533, 0.9965, 0.754], ["Si", 0.7073, 0.9467, 0.5814], ["O", 0.1839, 0.6107, 0.723], ["O", 0.0081, 0.8768, 0.5542], ["O", 0.7438, 0.0749, 0.9588], ["Ta", 0.7508, 0.6914, 0.5476], ["Si", 0.8029, 0.2027, 0.6966], ["Si", 0.9243, 0.3589, 0.6528], ["Ta", 0.9868, 0.9595, 0.5987], ["O", 0.2838, 0.9721, 0.9543], ["O", 0.0589, 0.5715, 0.9164], ["N", 0.8584, 0.8597, 0.9821], ["O", 0.1684, 0.1983, 0.6338], ["O", 0.0985, 0.6917, 0.8548], ["N", 0.274, 0.9256, 0.7451], ["O", 0.2584, 0.2301, 0.8628], ["O", 0.2535, 0.3691, 0.6687], ["Si", 0.363, 0.4261, 0.9308], ["O", 0.039, 0.2322, 0.7587], ["O", 0.5393, 0.1419, 0.9685], ["O", 0.8976, 0.7025, 0.537], ["O", 0.8958, 0.4753, 0.9593], ["Si", 0.9795, 0.7953, 0.5181], ["N", 0.9779, 0.2864, 0.5352], ["Si", 0.1504, 0.3218, 0.6469], ["Ta", 0.4361, 0.6429, 0.6679], ["O", 0.3614, 0.8906, 0.5866], ["O", 0.0344, 0.0825, 0.4936], ["Si", 0.298, 0.9713, 0.6174], ["O", 0.2556, 0.5415, 0.7933], ["N", 0.0, 0.1166, 0.5863], ["Si", 0.4587, 0.1782, 0.7186], ["N", 0.3233, 0.0867, 0.8072], ["N", 0.2699, 0.7034, 0.5706], ["O", 0.0705, 0.2566, 0.8934], ["Si", 0.1369, 0.6962, 0.6907], ["Si", 0.3962, 0.8441, 0.4783], ["O", 0.5142, 0.4732, 0.5799], ["O", 0.2464, 0.1701, 0.9345], ["O", 0.3508, 0.1037, 0.7131], ["O", 0.87, 0.3352, 0.4484], ["O", 0.9415, 0.4843, 0.6374], ["O", 0.465, 0.5181, 0.8254], ["Si", 0.385, 0.4559, 0.5892], ["O", 0.7654, 0.5144, 0.8171], ["O", 0.689, 0.1779, 0.4827], ["O", 0.2253, 0.52, 0.8668], ["Si", 0.5436, 0.6807, 0.5059], ["N", 0.4597, 0.7635, 0.9436], ["O", 0.4471, 0.7331, 0.6224], ["O", 0.2198, 0.0269, 0.8799], ["Si", 0.3286, 0.9457, 0.7917], ["O", 0.8354, 0.9718, 0.5879], ["O", 0.4763, 0.7385, 0.4714], ["N", 0.9513, 0.8692, 0.82], ["O", 0.6703, 0.864, 0.8059], ["N", 0.8834, 0.068, 0.7827], ["Si", 0.4159, 0.1989, 0.8045], ["O", 0.7896, 0.1949, 0.5599], ["O", 0.8885, 0.3878, 0.7651], ["O", 0.8964, 0.8589, 0.7409], ["Si", 0.0212, 0.2273, 0.85], ["Si", 0.2, 0.2596, 0.9043], ["O", 0.9444, 0.8865, 0.6471], ["O", 0.6402, 0.3669, 0.7684], ["Si", 0.81, 0.1177, 0.8227], ["Ta", 0.1113, 0.2046, 0.514], ["O", 0.8319, 0.332, 0.6848], ["O", 0.7864, 0.0064, 0.8475], ["N", 0.1588, 0.9881, 0.6076], ["Si", 0.9266, 0.562, 0.9249], ["O", 0.5453, 0.1211, 0.6896], ["N", 0.3394, 0.5476, 0.6214], ["Si", 0.6214, 0.0721, 0.9423], ["O", 0.6085, 0.7644, 0.738], ["O", 0.7043, 0.8136, 0.5756], ["Si", 0.295, 0.0536, 0.9183], ["Si", 0.5766, 0.8245, 0.9214], ["O", 0.589, 0.6448, 0.6756], ["Si", 0.2011, 0.5084, 0.7519], ["O", 0.4319, 0.6414, 0.8828]]}, "definitions": "The barrier for holes is the channel's valence edge less the insulator's, and that for electrons is the insulator's conduction edge less the channel's. By our own rule, the glass's valence edge passes over one filled level for every 20 anions, which in oxides usually puts it 0.2 to 0.7 eV under the highest, and with nitrogen can put it further. Its conduction edge passes over up to as many empty levels that are spread over fewer than ten atoms.", "run_times": ["r²SCAN and HSE06 on the channel's crystal in our DFT code (8 atoms): 64 s on 16 vCPUs (AMD EPYC).", "melt, quench and vibrations of the glass with PET-MAD, 6 runs (116 atoms): 1,273 to 3,053 s each on 4 vCPUs (AMD EPYC, Intel Xeon).", "r²SCAN relaxation of the glass in our DFT code, 6 runs (116 atoms): 181 to 275 s each on 16 vCPUs (AMD EPYC, Intel Xeon).", "levels of the glass in our DFT code, once with HSE06 and twice with dielectric-dependent PBE0, 6 runs (116 atoms): 162 to 408 s each on 16 vCPUs (AMD EPYC, Intel Xeon).", "melt and quench of the insulator on the channel with PET-MAD, 10 runs (273 atoms): 1,223 to 1,454 s each on 16 vCPUs (AMD EPYC).", "r²SCAN relaxation of the stack in our DFT code, 10 runs (273 atoms): 373 to 966 s each on 16 vCPUs (AMD EPYC, Intel Xeon)."]}